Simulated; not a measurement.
{"material": "amorphous Ge₂₈Te₆₀Se₁₂", "nominal_atomic_percent": {"Ge": 28.0, "Se": 12.0, "Te": 60.0}, "how_its_cells_were_made": "A learned potential (a NEP) cooled 6 melts of about 100 atoms (starting temperature 1200 K) at 0.7 K/ps, under 0.3 GPa, and another, PET-MAD, annealed them. VASP, in r²SCAN+rVV10 without spin, then relaxed each glass's atoms and volume at 0 K. The melts were cooled under a load, which was chosen to bring six trial glasses near their measured densities. So fast a quench leaves more disorder than a real glass has, and the composition may really crystallise or unmix.", "cell": "Number 6 of 6. One cell's values scatter about the glass's.", "atoms_in_the_cell": {"Ge": 28, "Se": 12, "Te": 60}, "structure": {"method": "A learned potential's quench, last relaxed in r²SCAN+rVV10 by our DFT code.", "cubic_cell_side_angstrom": 15.102, "positions_angstrom": {"Ge": [[0.92, 1.06, 12.15], [8.94, 6.81, 12.36], [1.36, 13.23, 2.64], [12.01, 13.97, 9.13], [11.02, 10.46, 8.4], [4.11, 0.15, 4.3], [9.48, 13.28, 1.49], [10.67, 1.52, 6.72], [2.99, 8.44, 7.27], [14.83, 6.55, 10.49], [12.05, 8.21, 5.54], [7.46, 6.24, 1.51], [6.6, 6.22, 13.04], [4.77, 3.64, 4.15], [3.09, 11.68, 5.32], [0.59, 0.99, 1.02], [5.56, 0.58, 11.15], [14.57, 9.03, 1.5], [12.64, 11.58, 0.57], [0.76, 4.11, 14.39], [4.79, 11.46, 11.85], [3.32, 8.43, 9.75], [2.44, 14.53, 9.61], [1.12, 8.69, 4.27], [9.79, 10.6, 4.46], [6.22, 9.46, 11.68], [8.05, 3.38, 11.54], [7.51, 1.05, 5.49]], "Se": [[10.07, 12.57, 9.0], [0.89, 3.27, 1.54], [2.12, 14.14, 12.08], [14.37, 14.88, 2.52], [8.84, 7.95, 0.64], [12.51, 9.23, 0.37], [1.48, 10.21, 6.51], [14.5, 10.33, 3.46], [6.66, 4.75, 14.91], [5.69, 8.24, 9.72], [0.01, 1.07, 9.89], [10.64, 8.46, 3.66]], "Te": [[13.5, 6.81, 12.72], [9.73, 5.14, 10.51], [5.35, 11.57, 6.54], [3.18, 11.04, 2.82], [7.99, 1.09, 10.29], [13.43, 4.13, 13.35], [13.68, 4.74, 8.98], [8.86, 9.37, 11.78], [6.42, 1.78, 3.16], [5.3, 0.88, 13.69], [3.84, 1.86, 9.76], [13.71, 14.0, 7.13], [9.02, 8.96, 7.57], [4.21, 5.14, 7.92], [7.6, 10.45, 2.8], [1.74, 13.9, 5.35], [0.1, 12.4, 0.2], [5.14, 8.86, 5.84], [13.77, 13.38, 11.04], [12.24, 9.5, 10.51], [15.09, 12.25, 8.85], [5.22, 8.26, 13.75], [14.6, 8.83, 9.25], [0.76, 3.2, 8.61], [11.31, 1.36, 9.28], [11.55, 12.38, 2.89], [4.71, 11.96, 14.36], [1.97, 6.13, 6.61], [12.92, 2.43, 5.76], [12.22, 2.68, 3.13], [2.74, 2.34, 5.03], [9.66, 14.62, 5.37], [5.28, 7.31, 2.47], [6.0, 5.27, 5.83], [2.9, 14.88, 1.23], [5.71, 4.5, 11.31], [12.62, 10.62, 6.34], [11.27, 5.28, 3.08], [3.79, 5.03, 2.17], [5.32, 13.29, 10.06], [10.45, 6.43, 14.45], [2.34, 6.24, 10.81], [1.21, 9.94, 14.84], [8.56, 4.87, 3.44], [6.94, 13.76, 13.92], [9.12, 11.34, 14.83], [7.33, 13.18, 3.01], [5.53, 15.05, 6.73], [1.78, 6.49, 14.74], [10.75, 6.86, 7.38], [14.15, 0.84, 13.96], [11.38, 12.25, 13.48], [14.21, 6.85, 5.06], [2.45, 3.07, 12.66], [8.76, 2.73, 13.99], [2.48, 10.5, 11.08], [8.62, 3.13, 6.68], [10.55, 0.39, 0.67], [9.71, 0.26, 13.08], [0.19, 6.6, 2.04]]}}, "density": {"method": "The volume that VASP's r²SCAN+rVV10 gave after the learned potential's quench.", "known_error": "It was about 4% under the measured density in 32 chalcogenide glasses and films.", "g_per_cm3": 5.13}, "thermal_conductivity": {"method": "Calculated by the harmonic theory of Allen and Feldman, in r²SCAN+rVV10 without spin, by our plane-wave PAW DFT code. That relaxed the cell's atoms again at its volume, to 0.003 eV/Å, and found its force constants by perturbation theory, at 300 eV and Γ. They were interpolated to 4×4×4 wavevectors. The long-ranged forces of the Born charges are left out in this cell, where the filled and empty levels at that k-point, which may be a defect's, lie within 0.5 eV, and the levels there are smeared by 0.05 eV. A mode's diffusivity sums its couplings to the others by the heat flux, and we gave that sum's delta function a Gaussian's standard deviation of 0.29 meV, which is four spacings of the lower half of the modes. The modes have Bose–Einstein statistics, and the structure is frozen at every temperature. Anharmonicity, the long free paths of sound waves, any electrons' heat and a film's interfaces are left out.", "known_error": "It usually reads low, and it failed its check on changes. For about 35 chalcogenide glasses and films at room temperature, it gave a median of about 0.75 of the measured value, and 0.6 to 1.15 for eight in ten. Most bulk selenides read about 0.7, as did Ge₂Sb₂Te₅, the best-measured film, while one laboratory's films and two Te-rich glasses mostly read high. It followed the changes among bulk Ge–Ga–Se glasses, but among like tellurides it did worse than assuming none. Other temperatures are unchecked, and many such glasses soften or crystallise below 600 K.", "at_300_k_w_per_m_k": 0.118, "along_x_y_and_z_at_300_k_w_per_m_k": [0.102, 0.147, 0.104], "by_temperature_w_per_m_k": {"100 K": 0.111, "150 K": 0.115, "200 K": 0.117, "250 K": 0.117, "300 K": 0.118, "400 K": 0.118, "500 K": 0.118, "600 K": 0.118}}, "run_times": ["r²SCAN+rVV10 relaxation, perturbation theory and Allen–Feldman sums in our DFT code (100 atoms): 3,195 s on 16 vCPUs (AMD EPYC)."]}